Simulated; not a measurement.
{"formula": "RbNaTl2I4", "space_group": "P2/m", "property": "orbital make-up of the electronic states", "method": {"name": "r²SCAN+rVV10, with Löwdin's projections of the states", "program": "our DFT code", "known_error": "In our tests on 61 crystals, our DFT code and VASP agreed within 0.05 eV on a centre and 1 point on a share nine times in ten, but another choice of orbitals often changes a share by 10 to 60% of itself, and typically moves a centre by 0.1 eV, or by 0.3 for an early metal's d and 0.7 for a metal's p."}, "notes": ["Our DFT code projects the states on free atoms' orbitals, made orthogonal by Löwdin's method, and our own script averages over energy, so counts and shares are approximate.", "A shell's centre is the mean energy of the middle 80% of its filled states, over all its element's atoms, and its marks are the means around their 10% and 90% points. Its count includes its share of the bonds, so a formally empty shell has one too.", "Energies are from the valence-band top, and states are counted down to −17 eV. A shell may have gaps between its marks, so its centre is a mean and needn't be a level. Weight in a distant band can pull a mark far out, and the centre too.", "The shares of the highest filled and the lowest empty state are means over any states that are degenerate with them. Those within 0.3 eV can differ, since a flatter band nearby can outweigh that state.", "The rest of the states lies in shells that aren't named, such as most elements' outer s, or in no orbital, as between the atoms. Most metals' empty p shells aren't projected on, so their neighbours' counts and shares take in part of that weight.", "These states are calculated without spin–orbit coupling, which would split I 5p, Rb 4p and Tl 6p.", "The remaining notes are on the crystal's structure and ground state.", "Without spin–orbit coupling, the gap in r²SCAN+rVV10 of a halide of Tl or Pb is typically about 10% too narrow.", "With spin–orbit coupling a gap in r²SCAN+rVV10 is usually too narrow, so it needn't be nearer the real one than the gap without."], "values": {"filled_shells": {"Rb 4p": {"electrons_per_atom": 6.0, "centre_eV": -10.01, "lower_mark_eV": -10.2, "upper_mark_eV": -9.9}, "Tl 6s": {"electrons_per_atom": 2.0, "centre_eV": -4.0, "lower_mark_eV": -4.8, "upper_mark_eV": -0.4}, "Tl 6p": {"electrons_per_atom": 0.9, "centre_eV": null, "lower_mark_eV": null, "upper_mark_eV": -1.3}, "I 5p": {"electrons_per_atom": 5.5, "centre_eV": -1.41, "lower_mark_eV": -2.5, "upper_mark_eV": -0.6}}, "shares_within_0.3_eV_of_the_valence_band_top_percent": {"I 5p": 72, "Tl 6s": 25, "the rest": 2}, "shares_within_0.3_eV_of_the_conduction_band_bottom_percent": {"Tl 6p": 69, "I 5p": 7, "the rest": 23}, "shares_of_the_highest_filled_state_percent": {"I 5p": 74, "Tl 6s": 24, "the rest": 1}, "shares_of_the_lowest_empty_state_percent": {"Tl 6p": 63, "I 5p": 1, "the rest": 36}}, "structure": {"cell": {"a": 8.498, "b": 4.867, "c": 8.533, "beta": 109.01}, "sites": [["Rb", "1a", 0, 0, 0], ["Na", "1e", 0.5, 0.5, 0], ["Tl", "1f", 0, 0.5, 0.5], ["Tl", "1g", 0.5, 0, 0.5], ["I", "2m", 0.2696, 0, 0.7631], ["I", "2n", 0.2663, 0.5, 0.2471]], "relaxed_in": "r²SCAN+rVV10", "starting_structure": "a calculated one from the Alexandria database"}, "ground_state": {"method": "r²SCAN+rVV10", "program": "our DFT code", "energy_above_hull_meV_per_atom": 37, "magnetic_order": "none"}, "notes_on_the_results": {"notes": ["Part of Tl 6p lies far down, among the s bands, which pull its lower mark down to −11.7 eV, and can pull its centre too, which comes out at −3.21 eV, so neither is given as a value.", "The highest energy at which Rb 4p holds most of the states is −9.84 eV, and the next band begins 5.00 eV above that."]}, "run_times": {"this_property": ["Our DFT code, r²SCAN+rVV10 single point with density of states (8 atoms, 45 k-points, 588-point k-mesh for the density of states): 41 s on 16 vCPUs (Intel Xeon)."]}}